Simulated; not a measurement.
{"material": "amorphous Sr₀.₉Zn₀.₁O₀.₈₆N₀.₁ on monolayer WS₂", "family": "amorphous insulators on monolayer channels", "design": {"channel": "WS2", "host": "Sr", "guest": "Zn", "share": 0.1, "nitrogen": 0.1}, "what": "one periodic stack of partly crystallised Sr₀.₉Zn₀.₁O₀.₈₆N₀.₁ and monolayer WS₂, with two interfaces", "formula": "Sr53W12Zn6H8N6O54S24", "method": "A stack is periodic, with one perfect trigonal prismatic sheet of 12 formula units between the two faces of a film of the insulator. The film was melted and quenched alone by the learned potential PET-MAD, with every mass set to 25 u, and four hydrogens on each face, which extra anions balance (two H₂O in an oxide). Restraints kept it within 21 Å, the anions apart, and each hydrogen on an anion near its face. That potential, with D3's dispersion, laid the sheet on the film and set the stack's height. Then r²SCAN+rVV10 relaxed its atoms for up to about eight steps at Γ, and r²SCAN at one other k-point lined up the sheet and the film's middle by the potentials at their atoms. The insulator's edges are medians over 6 cells of the glass alone, which PET-MAD quenched and r²SCAN relaxed. They are from PBE0 with 1/ε∞ of exact exchange, in one snapshot of PET-MAD's zero-point and 300 K vibrations. The sheet is cut from the 2H crystal, as r²SCAN+rVV10 relaxes that. Its edges are the free sheet's in HSE06, each moved as spin–orbit coupling moves r²SCAN's. The code is our DFT code, but for the crystal, the spin–orbit shifts and the glass's ε∞, which are VASP's.", "check_against_measurements": {"summary": "This method failed its check, against 20 barriers for holes by photoemission on MoS₂ and WS₂ of one or more layers. A change of insulator was 1.31 eV off (root mean square), where 0.5 was allowed and predicting no change gives 1.28. The values were 1.0 eV off, and the worst, one each of TiO₂ and ZnO, 2.5 eV. Three changes of channel on silica were 0.95 eV off, against 0.57. Six conduction edges by internal photoemission were from 0.4 eV too low to 1.4 eV too high. These figures are from before hydrogen was tethered to the anions in the melt. The channel's gap, which the barrier for electrons subtracts, is unchecked, as are the density, the permittivity and the bonds.", "properties": {}}, "caveats": ["The barriers rest on the dipoles of the film's faces, which the potential and the assumed amount of hydrogen set, and the standard errors leave that out. The potential feels no long-range field, and nothing keeps a film unpolarised. So a stack's barriers are for the film's middle, between faces whose own can differ by 2 eV. An insulator that is grown on a sheet may meet it quite differently, and its screening of the sheet's gap isn't included.", "A stack has a gap if r²SCAN gives it over 0.3 eV at its one k-point. The others are averaged in, and the mean is unsound if they are the majority.", "By our own rule, a cell is partly crystallised if its cations' strongest Bragg peak is over half a perfect crystal's. Glassy ones have 0.15 to 0.4 of it, and some lie between.", "The hybrid's gaps of these glasses can miss those of real films by about 2 eV either way. Silica's is 9.9 eV against a measured 8.9 (Afanas'ev and Stesmans, 2000).", "The quick quench leaves defects in some films, such as molecules of water, or silicon with under four anions."], "this_stack": {"electron_barrier_ev": null, "hole_barrier_ev": null, "r2scan_gap_at_one_k_point_ev": 0.071}, "mean_of_all_stacks": {"electron_barrier_ev": null, "hole_barrier_ev": null, "percent_with_a_gap": 6.25}, "partly_crystallised": true, "strongest_bragg_peak_of_the_cations": 0.686, "closest_pair_across_without_hydrogen": {"atoms": "S–O", "angstrom": 3.01}, "hydrogens_on_no_anion": 0, "quench_ps": 15.6, "structure_from_learned_potential": {"lattice_angstrom": [[10.97, 0.0, 0.0], [-5.485, 9.5, 0.0], [0.0, 0.0, 28.045]], "sites_fractional": [["W", 0.1808, 0.6871, 0.044], ["S", 0.8497, 0.3535, 0.9895], ["S", 0.8466, 0.3541, 0.1002], ["W", 0.3453, 0.0192, 0.0437], ["S", 0.0149, 0.6863, 0.9876], ["S", 0.014, 0.6889, 0.0991], ["W", 0.1805, 0.1862, 0.0432], ["S", 0.8477, 0.8546, 0.9867], ["S", 0.8478, 0.8545, 0.0983], ["W", 0.347, 0.5216, 0.044], ["S", 0.0143, 0.1885, 0.9878], ["S", 0.0136, 0.1854, 0.0989], ["W", 0.5131, 0.8527, 0.0432], ["S", 0.1794, 0.5194, 0.9884], ["S", 0.1809, 0.5214, 0.1003], ["W", 0.5141, 0.3547, 0.0435], ["S", 0.1814, 0.0211, 0.9871], ["S", 0.1797, 0.0205, 0.0991], ["W", 0.6803, 0.6884, 0.0426], ["S", 0.3472, 0.3553, 0.9884], ["S", 0.3463, 0.3535, 0.099], ["W", 0.847, 0.0202, 0.0428], ["S", 0.5122, 0.6862, 0.9872], ["S", 0.5147, 0.6877, 0.0993], ["W", 0.6817, 0.1869, 0.0439], ["S", 0.3464, 0.8534, 0.9877], ["S", 0.3477, 0.8544, 0.0996], ["W", 0.8486, 0.521, 0.0437], ["S", 0.5139, 0.1866, 0.9892], ["S", 0.5139, 0.1859, 0.0985], ["W", 0.0146, 0.8547, 0.0427], ["S", 0.681, 0.5198, 0.9877], ["S", 0.683, 0.5242, 0.098], ["W", 0.0148, 0.3543, 0.0448], ["S", 0.6798, 0.0208, 0.9874], ["S", 0.6796, 0.0189, 0.0986], ["Zn", 0.8767, 0.2958, 0.6761], ["Zn", 0.712, 0.5209, 0.7007], ["N", 0.2282, 0.622, 0.8565], ["Sr", 0.6988, 0.4226, 0.4518], ["Sr", 0.7536, 0.1208, 0.4807], ["O", 0.1678, 0.4772, 0.6797], ["O", 0.6235, 0.9913, 0.4053], ["N", 0.3918, 0.2488, 0.8853], ["Sr", 0.8289, 0.3272, 0.2494], ["Sr", 0.5297, 0.0153, 0.6123], ["N", 0.5651, 0.5154, 0.6627], ["Sr", 0.48, 0.2404, 0.6907], ["O", 0.4324, 0.7299, 0.738], ["O", 0.0022, 0.0412, 0.4015], ["O", 0.6336, 0.8569, 0.6164], ["Sr", 0.5349, 0.9783, 0.2123], ["O", 0.0035, 0.758, 0.3004], ["Sr", 0.7183, 0.9531, 0.7006], ["N", 0.4851, 0.6527, 0.4524], ["O", 0.9391, 0.6178, 0.5783], ["Sr", 0.2111, 0.7641, 0.5531], ["O", 0.6621, 0.0936, 0.2874], ["Sr", 0.8195, 0.8123, 0.8528], ["O", 0.0517, 0.9833, 0.8197], ["O", 0.5641, 0.6271, 0.8429], ["O", 0.1405, 0.9571, 0.2127], ["Sr", 0.4377, 0.2758, 0.2929], ["O", 0.2856, 0.5406, 0.5746], ["Sr", 0.5294, 0.0907, 0.8831], ["Zn", 0.1222, 0.39, 0.6131], ["O", 0.3607, 0.3727, 0.2252], ["O", 0.2893, 0.0049, 0.4406], ["O", 0.7809, 0.6266, 0.7609], ["O", 0.43, 0.1243, 0.2174], ["O", 0.2872, 0.8277, 0.6371], ["Sr", 0.4436, 0.9404, 0.3308], ["O", 0.2514, 0.3633, 0.7872], ["Sr", 0.4118, 0.1212, 0.5175], ["O", 0.4069, 0.7735, 0.2623], ["O", 0.9012, 0.1886, 0.7261], ["Sr", 0.0337, 0.5578, 0.4046], ["O", 0.1312, 0.9443, 0.5421], ["Sr", 0.1527, 0.6439, 0.2875], ["N", 0.8202, 0.431, 0.6953], ["Sr", 0.4206, 0.6102, 0.368], ["Sr", 0.9319, 0.7264, 0.2143], ["Sr", 0.9262, 0.1294, 0.8077], ["Sr", 0.0518, 0.6125, 0.6572], ["O", 0.4661, 0.9263, 0.5266], ["O", 0.8192, 0.9187, 0.5057], ["O", 0.5422, 0.3265, 0.7715], ["Zn", 0.1281, 0.9657, 0.2812], ["O", 0.8777, 0.6655, 0.422], ["Sr", 0.5298, 0.8362, 0.8149], ["Sr", 0.9072, 0.7442, 0.5107], ["Sr", 0.1402, 0.246, 0.7041], ["Sr", 0.0738, 0.2372, 0.3442], ["O", 0.7673, 0.8949, 0.7765], ["Sr", 0.7809, 0.9495, 0.2786], ["O", 0.4492, 0.1924, 0.6036], ["Sr", 0.3391, 0.9007, 0.7262], ["N", 0.9126, 0.3055, 0.6089], ["Sr", 0.1393, 0.8056, 0.8329], ["Sr", 0.5179, 0.5614, 0.7564], ["Sr", 0.7467, 0.8512, 0.4141], ["Sr", 0.1737, 0.5338, 0.7694], ["O", 0.015, 0.5508, 0.2113], ["Sr", 0.97, 0.8692, 0.7397], ["O", 0.918, 0.4205, 0.8035], ["Sr", 0.407, 0.3898, 0.5883], ["Sr", 0.7404, 0.2242, 0.364], ["Sr", 0.9257, 0.0881, 0.5867], ["O", 0.1452, 0.6193, 0.4813], ["O", 0.6027, 0.3407, 0.3719], ["O", 0.8119, 0.1152, 0.2046], ["Sr", 0.6761, 0.4788, 0.836], ["O", 0.3834, 0.325, 0.4864], ["Sr", 0.5385, 0.3606, 0.1857], ["Sr", 0.3032, 0.1619, 0.8002], ["O", 0.7041, 0.0746, 0.8408], ["Sr", 0.3981, 0.6636, 0.6535], ["O", 0.0935, 0.7158, 0.7456], ["Sr", 0.6986, 0.2211, 0.7691], ["O", 0.2849, 0.0433, 0.3267], ["Zn", 0.9075, 0.5442, 0.7568], ["O", 0.7191, 0.7741, 0.2115], ["O", 0.386, 0.9761, 0.8139], ["Zn", 0.5195, 0.5271, 0.4854], ["O", 0.6798, 0.2772, 0.5204], ["Sr", 0.3381, 0.4655, 0.8686], ["Sr", 0.5753, 0.7826, 0.5341], ["Sr", 0.963, 0.4829, 0.8845], ["O", 0.1694, 0.2345, 0.6175], ["O", 0.0154, 0.2459, 0.5111], ["Sr", 0.3651, 0.2254, 0.4016], ["Sr", 0.0956, 0.8867, 0.3833], ["Sr", 0.1342, 0.1701, 0.2055], ["O", 0.9309, 0.9251, 0.6573], ["O", 0.704, 0.3329, 0.8964], ["Sr", 0.4958, 0.6148, 0.2522], ["O", 0.5751, 0.0757, 0.6969], ["Sr", 0.2351, 0.4618, 0.4926], ["Sr", 0.7168, 0.3904, 0.5978], ["Sr", 0.1785, 0.0116, 0.6265], ["Sr", 0.0837, 0.0855, 0.4835], ["O", 0.2402, 0.0774, 0.714], ["O", 0.318, 0.3724, 0.3472], ["O", 0.971, 0.403, 0.3232], ["O", 0.6891, 0.4541, 0.2532], ["O", 0.2645, 0.7166, 0.3675], ["Sr", 0.3801, 0.8384, 0.445], ["O", 0.9075, 0.6599, 0.8683], ["Sr", 0.7575, 0.7209, 0.6165], ["Sr", 0.7649, 0.583, 0.3319], ["O", 0.6437, 0.5751, 0.5393], ["O", 0.8575, 0.3418, 0.4367], ["Sr", 0.9453, 0.4184, 0.5273], ["O", 0.0292, 0.0803, 0.2811], ["O", 0.651, 0.7232, 0.3278], ["H", 0.8348, 0.1117, 0.1717], ["H", 0.3266, 0.0594, 0.2128], ["H", 0.0631, 0.5496, 0.1828], ["H", 0.7257, 0.8124, 0.1801], ["H", 0.2995, 0.1839, 0.9027], ["H", 0.6834, 0.373, 0.9235], ["H", 0.2782, 0.6804, 0.8864], ["H", 0.4572, 0.298, 0.9132]]}, "structure_after_r2scan": {"lattice_angstrom": [[10.97, 0.0, 0.0], [-5.485, 9.5, 0.0], [0.0, 0.0, 28.045]], "sites_fractional": [["W", 0.1942, 0.7007, 0.0434], ["S", 0.8638, 0.3682, 0.9872], ["S", 0.8609, 0.3684, 0.1009], ["W", 0.3469, 0.023, 0.0431], ["S", 0.0282, 0.7005, 0.9866], ["S", 0.0273, 0.7025, 0.0992], ["W", 0.1928, 0.196, 0.0424], ["S", 0.8603, 0.8661, 0.9866], ["S", 0.8601, 0.866, 0.0976], ["W", 0.3602, 0.5409, 0.0433], ["S", 0.0275, 0.2032, 0.9875], ["S", 0.027, 0.2002, 0.098], ["W", 0.5209, 0.8603, 0.0424], ["S", 0.1918, 0.5341, 0.9869], ["S", 0.1936, 0.5355, 0.1005], ["W", 0.5274, 0.3681, 0.0427], ["S", 0.1918, 0.0339, 0.9848], ["S", 0.191, 0.0336, 0.1003], ["W", 0.6872, 0.7008, 0.0421], ["S", 0.3588, 0.3699, 0.9882], ["S", 0.3578, 0.3678, 0.0974], ["W", 0.8595, 0.0326, 0.0422], ["S", 0.5239, 0.6999, 0.985], ["S", 0.5257, 0.7011, 0.1001], ["W", 0.7013, 0.2062, 0.043], ["S", 0.3577, 0.8642, 0.9859], ["S", 0.3594, 0.865, 0.0999], ["W", 0.866, 0.533, 0.043], ["S", 0.5237, 0.1947, 0.9896], ["S", 0.5246, 0.1945, 0.0967], ["W", 0.0329, 0.8706, 0.0424], ["S", 0.6959, 0.5349, 0.9875], ["S", 0.6974, 0.5381, 0.0973], ["W", 0.0264, 0.372, 0.044], ["S", 0.6906, 0.0326, 0.9873], ["S", 0.69, 0.0311, 0.0973], ["Zn", 0.8607, 0.2792, 0.6787], ["Zn", 0.7041, 0.5144, 0.6985], ["N", 0.2304, 0.6211, 0.8548], ["Sr", 0.6992, 0.4209, 0.4514], ["Sr", 0.7502, 0.1168, 0.4803], ["O", 0.1635, 0.4719, 0.6809], ["O", 0.6211, 0.9853, 0.4051], ["N", 0.3946, 0.2468, 0.884], ["Sr", 0.828, 0.3285, 0.2501], ["Sr", 0.526, 0.0113, 0.6118], ["N", 0.5589, 0.508, 0.6607], ["Sr", 0.4741, 0.2307, 0.6897], ["O", 0.4354, 0.7267, 0.7368], ["O", 0.0034, 0.0439, 0.4049], ["O", 0.6317, 0.8543, 0.6163], ["Sr", 0.5386, 0.9791, 0.2141], ["O", 0.0031, 0.7571, 0.3003], ["Sr", 0.7086, 0.9359, 0.7018], ["N", 0.4759, 0.6442, 0.4538], ["O", 0.9345, 0.6154, 0.579], ["Sr", 0.2083, 0.758, 0.5536], ["O", 0.6604, 0.0939, 0.2874], ["Sr", 0.8221, 0.8116, 0.8555], ["O", 0.0534, 0.9804, 0.8207], ["O", 0.5636, 0.6203, 0.8422], ["O", 0.1255, 0.9595, 0.2117], ["Sr", 0.4354, 0.2756, 0.2928], ["O", 0.2712, 0.5345, 0.5747], ["Sr", 0.5293, 0.0861, 0.8844], ["Zn", 0.1128, 0.3848, 0.6147], ["O", 0.3566, 0.3715, 0.2249], ["O", 0.2914, 0.0041, 0.4393], ["O", 0.7799, 0.6141, 0.7568], ["O", 0.4318, 0.1244, 0.2164], ["O", 0.2842, 0.8222, 0.638], ["Sr", 0.4397, 0.9417, 0.3318], ["O", 0.2538, 0.3614, 0.7867], ["Sr", 0.4038, 0.1128, 0.5167], ["O", 0.4092, 0.776, 0.2636], ["O", 0.8904, 0.1754, 0.7266], ["Sr", 0.031, 0.557, 0.4037], ["O", 0.1315, 0.9407, 0.5419], ["Sr", 0.152, 0.6441, 0.2876], ["N", 0.8136, 0.4234, 0.6938], ["Sr", 0.4201, 0.6122, 0.3684], ["Sr", 0.9252, 0.7235, 0.216], ["Sr", 0.9239, 0.1243, 0.8081], ["Sr", 0.0478, 0.6088, 0.6572], ["O", 0.46, 0.9188, 0.5275], ["O", 0.8172, 0.9119, 0.5087], ["O", 0.5418, 0.3242, 0.769], ["Zn", 0.1265, 0.9671, 0.2807], ["O", 0.8754, 0.6643, 0.4207], ["Sr", 0.5306, 0.8285, 0.8154], ["Sr", 0.91, 0.7425, 0.5095], ["Sr", 0.1334, 0.2381, 0.7049], ["Sr", 0.0729, 0.2395, 0.3468], ["O", 0.7683, 0.8853, 0.7781], ["Sr", 0.7786, 0.9477, 0.2813], ["O", 0.4412, 0.187, 0.6034], ["Sr", 0.3371, 0.8939, 0.7259], ["N", 0.899, 0.3071, 0.6125], ["Sr", 0.1446, 0.807, 0.8333], ["Sr", 0.5082, 0.5492, 0.7559], ["Sr", 0.7461, 0.8461, 0.4147], ["Sr", 0.1748, 0.5311, 0.769], ["O", 0.0124, 0.5511, 0.2118], ["Sr", 0.9691, 0.8634, 0.7407], ["O", 0.9136, 0.4055, 0.8012], ["Sr", 0.3892, 0.378, 0.5864], ["Sr", 0.7391, 0.2213, 0.3645], ["Sr", 0.9101, 0.0778, 0.5892], ["O", 0.1368, 0.6169, 0.4816], ["O", 0.601, 0.3373, 0.3724], ["O", 0.8292, 0.1226, 0.2049], ["Sr", 0.6732, 0.4731, 0.8349], ["O", 0.3591, 0.3132, 0.4899], ["Sr", 0.5336, 0.3608, 0.1852], ["Sr", 0.3033, 0.1586, 0.7996], ["O", 0.7033, 0.0655, 0.8429], ["Sr", 0.3927, 0.6579, 0.6521], ["O", 0.0912, 0.7079, 0.7465], ["Sr", 0.6852, 0.2043, 0.7714], ["O", 0.2828, 0.0451, 0.3267], ["Zn", 0.9064, 0.5351, 0.7572], ["O", 0.7165, 0.7764, 0.2129], ["O", 0.3942, 0.9798, 0.8125], ["Zn", 0.5102, 0.515, 0.4855], ["O", 0.6731, 0.2703, 0.5196], ["Sr", 0.3369, 0.4618, 0.8684], ["Sr", 0.5712, 0.7763, 0.5334], ["Sr", 0.9627, 0.4772, 0.8811], ["O", 0.1546, 0.2263, 0.6187], ["O", 0.0007, 0.2388, 0.5176], ["Sr", 0.3606, 0.2251, 0.4021], ["Sr", 0.095, 0.8884, 0.3834], ["Sr", 0.1175, 0.173, 0.2087], ["O", 0.9244, 0.9169, 0.6584], ["O", 0.7055, 0.3295, 0.8954], ["Sr", 0.494, 0.6134, 0.253], ["O", 0.5744, 0.0699, 0.697], ["Sr", 0.2245, 0.4569, 0.4924], ["Sr", 0.7, 0.3901, 0.5941], ["Sr", 0.1712, 0.0045, 0.6267], ["Sr", 0.0823, 0.0878, 0.4869], ["O", 0.235, 0.0707, 0.7144], ["O", 0.3197, 0.3745, 0.3465], ["O", 0.968, 0.4029, 0.3236], ["O", 0.6854, 0.4557, 0.2523], ["O", 0.2618, 0.717, 0.3677], ["Sr", 0.376, 0.8343, 0.4451], ["O", 0.9079, 0.6548, 0.8646], ["Sr", 0.756, 0.7173, 0.6143], ["Sr", 0.7633, 0.5818, 0.3324], ["O", 0.6375, 0.5598, 0.5391], ["O", 0.859, 0.3393, 0.4372], ["Sr", 0.9385, 0.4177, 0.5277], ["O", 0.0264, 0.082, 0.2848], ["O", 0.6514, 0.7231, 0.329], ["H", 0.8398, 0.1177, 0.171], ["H", 0.329, 0.0635, 0.2117], ["H", 0.0657, 0.5571, 0.1837], ["H", 0.7368, 0.8257, 0.1829], ["H", 0.2944, 0.1806, 0.8963], ["H", 0.677, 0.3657, 0.9219], ["H", 0.2708, 0.6708, 0.8872], ["H", 0.4478, 0.2903, 0.9149]]}, "definitions": "The barrier for holes is the channel's valence edge less the insulator's, and that for electrons is the insulator's conduction edge less the channel's. By our own rule, the glass's valence edge passes over one filled level for every 20 anions, which in oxides usually puts it 0.2 to 0.7 eV under the highest, and with nitrogen can put it further. Its conduction edge passes over up to as many empty levels that are spread over fewer than ten atoms.", "notes_on_the_results": {"why_null": "Most of this design's stacks have no gap, so charge can cross their interfaces and pin the line-up. The mean barriers are left null, as are those of each stack with no gap."}, "run_times": ["r²SCAN and HSE06 on the channel in our DFT code, 2 runs (3 to 12 atoms): 22 to 28 s each on 16 vCPUs (AMD EPYC, Intel Xeon).", "melt, quench and vibrations of the glass with PET-MAD, 6 runs (104 atoms): 2,010 to 2,328 s each on 4 vCPUs (AMD EPYC).", "r²SCAN relaxation of the glass in our DFT code, 6 runs (104 atoms): 210 to 1,118 s each on 16 vCPUs (AMD EPYC, Intel Xeon).", "levels of the glass in our DFT code, once with HSE06 and twice with dielectric-dependent PBE0, 6 runs (104 atoms): 412 to 640 s each on 16 vCPUs (AMD EPYC, Intel Xeon).", "melt and quench of the film with PET-MAD, 16 runs (127 atoms): 1,657 to 3,925 s each on 4 vCPUs (AMD EPYC).", "relaxation of the sheet on the film with PET-MAD and D3, 16 runs (163 atoms): 245 to 634 s each on 4 vCPUs (AMD EPYC).", "r²SCAN+rVV10 relaxation of the stack in our DFT code, 16 runs (163 atoms): 104 to 286 s each on 16 vCPUs (AMD EPYC, Intel Xeon)."]}